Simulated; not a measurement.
{"formula": "Ni2GeSi", "space_group": "P2_1/m", "property": "core-level shift in X-ray photoemission", "of": {"line": "Si 2p", "reference": "silicon, in space group 227"}, "method": {"name": "r²SCAN without spin–orbit coupling, with a core electron lifted to the Fermi level on one atom in a supercell of 32 atoms, and the valence electrons relaxed (ΔSCF). Our own script subtracts the reference crystal's result", "program": "VASP 6.6.1, with our DFT code and pydefect 0.10.1 for a charged supercell's images", "known_error": "In our tests on 43 lines of metals it missed the measured shifts by 0.3 eV on average, and Pd's and Pt's in intermetallics were about 0.6 too high."}, "notes": ["The reference is counted from its valence band's top, so the shift is higher than it would be from its Fermi level, by up to its gap. The reference's hole is corrected for its periodic images, and that is subtracted with it.", "A positive shift is a higher binding energy than the reference's. The initial-state part is from the level's depth in the ground state, and the screening part is positive where the hole is screened less well than in the reference. Satellites, vibrations and surfaces are left out.", "The level's depth is from the crystal's own cell, and the screening part from two runs of the supercell with the same settings, with the hole and without. There the hole's atom is a species of its own, and the others may have softer PAW files.", "The reference was calculated at its measured structure."], "structure": {"cell": {"a": 5.214, "b": 3.381, "c": 5.72, "beta": 90.08}, "sites": [["Ni", "2e", 0.001, 0.25, 0.2977], ["Ni", "2e", 0.5109, 0.25, 0.1806], ["Ge", "2e", 0.6874, 0.25, 0.588], ["Si", "2e", 0.1834, 0.25, 0.9211]], "relaxed_in": "r²SCAN", "starting_structure": "an ordered model of a disordered alloy, made by putting other elements into a structure from the Materials Project or the Crystallography Open Database and relaxing it with the learned potential PET-OMat"}, "values": {"binding_energy_from_the_fermi_level_eV": 99.26, "binding_energy_shift_eV": 0.47, "initial_state_part_eV": 0.82, "screening_part_eV": -0.35, "counted_from": "the Fermi level", "reference_counted_from": "the valence band's top"}, "ground_state": {"method": "r²SCAN", "program": "our DFT code", "energy_above_hull_meV_per_atom": 33, "magnetic_order": "none"}, "run_times": {"this_property": ["Our DFT code, r²SCAN DFPT permittivity and Born charges with their ground state (2 atoms, 9×9×9 k-mesh, 9×9×9 k-mesh for the density and further k-points of its own for the field's response): 3 s on 4 vCPUs (AMD EPYC).", "pydefect, image-charge correction: 2 s on 4 vCPUs (AMD EPYC).", "Its runs, timed or not, include those on its reference."]}}